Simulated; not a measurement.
{"series": "A free film of α-PbO₂-type (Pbcn) TiO2 with (110) faces, 4 layers of cations thick, at its crystal's own lattice, with n × (H2O taken up) on each face of the cell", "what_changes": "the number n", "about": "These values are gathered from the members' own records, and the series may have further members that aren't given here. A pair of members is compared in the methods that have both. The methods disagree on it if two put it in opposite orders, each by more than any stated margin, and it's otherwise too close to tell if one is within that margin. Signs are counted likewise. A percentage is null where the mean size is within the margin. Agreement between methods doesn't show that they're right.", "quantities": [{"quantity": "the mean surface energy of its two faces, against free H2O at 0 K, in J/m²", "methods_and_checks": ["Single points, in VASP unless another code is named, on r²SCAN+rVV10 structures that the learned potential PET-MAD searched, at 0 K with static nuclei. One-shot HSE06 is HSE06's energy and levels on r²SCAN+rVV10's orbitals, without self-consistency. r²SCAN+rVV10's adsorption energies of water, with no vibrations, against 10 heats measured on oxides' powders: 39% off on average (our mark is 25%), and 10 are too large in size; the changes between them are 59% off (mark 50%), and 26 of 33 go the right way. This missed our marks. r²SCAN+rVV10's adsorption energies of water and ammonia, with no vibrations, against 6 from thermal desorption off single faces of TiO2 and MgO: 24% off on average (our mark is 25%), and 5 are too large in size; the changes between them are 40% off (mark 50%), and 6 of 6 go the right way. This met our marks. r²SCAN+rVV10's surface energies with water, against 7 measured on powders: 62% off on average (our mark is 25%), and 0 are too large in size; the changes between them are 92% off (mark 50%), and 13 of 17 go the right way. This missed our marks. A search with twice the effort, from another seed, found a lower form, by over 0.02 J/m², in 3 of 34 films with an ending or moved ions that keep their phase. The largest gain was 0.09 J/m², or 8% of their mean surface energy. The records give the forms so found, but a film with no such start may have missed as much."], "members": [{"member": "n = 2", "r²SCAN+rVV10": -0.064, "r²SCAN": -0.146, "PBEsol": -0.234, "LDA": -0.405, "one-shot HSE06": -0.108}, {"member": "n = 3", "note": "Some of its molecules are on no cation, and its levels depend on how those are turned, so they aren't compared.", "r²SCAN+rVV10": -0.336, "r²SCAN": -0.373, "PBEsol": -0.453, "LDA": -0.742, "one-shot HSE06": -0.294}], "agreement": {"margin": 0.02, "all methods": {"on_each_member's_sign": {"agree": 2, "disagree": 0}, "on_each_pair's_order": {"agree": 1, "disagree": 0}}, "r²SCAN against r²SCAN+rVV10": {"on_each_member's_sign": {"agree": 2, "disagree": 0}, "on_each_pair's_order": {"agree": 1, "disagree": 0}, "mean_difference": -0.0595, "mean_absolute_difference_as_percent_of_the_mean_size": 29.7, "mean_absolute_difference_in_changes_between_members_as_percent_of_their_mean_size": 16.5}, "PBEsol against r²SCAN+rVV10": {"on_each_member's_sign": {"agree": 2, "disagree": 0}, "on_each_pair's_order": {"agree": 1, "disagree": 0}, "mean_difference": -0.144, "mean_absolute_difference_as_percent_of_the_mean_size": 71.8, "mean_absolute_difference_in_changes_between_members_as_percent_of_their_mean_size": 19.5}, "LDA against r²SCAN+rVV10": {"on_each_member's_sign": {"agree": 2, "disagree": 0}, "on_each_pair's_order": {"agree": 1, "disagree": 0}, "mean_difference": -0.373, "mean_absolute_difference_as_percent_of_the_mean_size": 186.8, "mean_absolute_difference_in_changes_between_members_as_percent_of_their_mean_size": 23.9}, "one-shot HSE06 against r²SCAN+rVV10": {"on_each_member's_sign": {"agree": 2, "disagree": 0}, "on_each_pair's_order": {"agree": 1, "disagree": 0}, "mean_difference": -0.001, "mean_absolute_difference_as_percent_of_the_mean_size": 21.5, "mean_absolute_difference_in_changes_between_members_as_percent_of_their_mean_size": 31.6}}}, {"quantity": "the film's energy over the compound's usual crystal, against free H2O at 0 K, in meV per cation", "methods_and_checks": ["Single points, in VASP unless another code is named, on r²SCAN+rVV10 structures that the learned potential PET-MAD searched, at 0 K with static nuclei. One-shot HSE06 is HSE06's energy and levels on r²SCAN+rVV10's orbitals, without self-consistency. r²SCAN+rVV10's adsorption energies of water, with no vibrations, against 10 heats measured on oxides' powders: 39% off on average (our mark is 25%), and 10 are too large in size; the changes between them are 59% off (mark 50%), and 26 of 33 go the right way. This missed our marks. r²SCAN+rVV10's adsorption energies of water and ammonia, with no vibrations, against 6 from thermal desorption off single faces of TiO2 and MgO: 24% off on average (our mark is 25%), and 5 are too large in size; the changes between them are 40% off (mark 50%), and 6 of 6 go the right way. This met our marks. r²SCAN+rVV10's surface energies with water, against 7 measured on powders: 62% off on average (our mark is 25%), and 0 are too large in size; the changes between them are 92% off (mark 50%), and 13 of 17 go the right way. This missed our marks. A search with twice the effort, from another seed, found a lower form, by over 0.02 J/m², in 3 of 34 films with an ending or moved ions that keep their phase. The largest gain was 0.09 J/m², or 8% of their mean surface energy. The records give the forms so found, but a film with no such start may have missed as much."], "members": [{"member": "n = 2", "r²SCAN+rVV10": -43.9, "r²SCAN": -59.1, "PBEsol": -86.4, "LDA": -138.3, "one-shot HSE06": -38.0}, {"member": "n = 3", "note": "Some of its molecules are on no cation, and its levels depend on how those are turned, so they aren't compared.", "r²SCAN+rVV10": -118.0, "r²SCAN": -120.8, "PBEsol": -146.0, "LDA": -229.9, "one-shot HSE06": -88.6}], "agreement": {"margin": 3.0, "all methods": {"on_each_member's_sign": {"agree": 2, "disagree": 0}, "on_each_pair's_order": {"agree": 1, "disagree": 0}}, "r²SCAN against r²SCAN+rVV10": {"on_each_member's_sign": {"agree": 2, "disagree": 0}, "on_each_pair's_order": {"agree": 1, "disagree": 0}, "mean_difference": -9.0, "mean_absolute_difference_as_percent_of_the_mean_size": 11.1, "mean_absolute_difference_in_changes_between_members_as_percent_of_their_mean_size": 16.7}, "PBEsol against r²SCAN+rVV10": {"on_each_member's_sign": {"agree": 2, "disagree": 0}, "on_each_pair's_order": {"agree": 1, "disagree": 0}, "mean_difference": -35.2, "mean_absolute_difference_as_percent_of_the_mean_size": 43.5, "mean_absolute_difference_in_changes_between_members_as_percent_of_their_mean_size": 19.6}, "LDA against r²SCAN+rVV10": {"on_each_member's_sign": {"agree": 2, "disagree": 0}, "on_each_pair's_order": {"agree": 1, "disagree": 0}, "mean_difference": -103.0, "mean_absolute_difference_as_percent_of_the_mean_size": 127.4, "mean_absolute_difference_in_changes_between_members_as_percent_of_their_mean_size": 23.6}, "one-shot HSE06 against r²SCAN+rVV10": {"on_each_member's_sign": {"agree": 2, "disagree": 0}, "on_each_pair's_order": {"agree": 1, "disagree": 0}, "mean_difference": 17.7, "mean_absolute_difference_as_percent_of_the_mean_size": 21.8, "mean_absolute_difference_in_changes_between_members_as_percent_of_their_mean_size": 31.7}}}, {"quantity": "the energy of the change from the bare film, against free H2O at 0 K, in eV for each (H2O taken up)", "methods_and_checks": ["Single points, in VASP unless another code is named, on r²SCAN+rVV10 structures that the learned potential PET-MAD searched, at 0 K with static nuclei. One-shot HSE06 is HSE06's energy and levels on r²SCAN+rVV10's orbitals, without self-consistency. r²SCAN+rVV10's adsorption energies of water, with no vibrations, against 10 heats measured on oxides' powders: 39% off on average (our mark is 25%), and 10 are too large in size; the changes between them are 59% off (mark 50%), and 26 of 33 go the right way. This missed our marks. r²SCAN+rVV10's adsorption energies of water and ammonia, with no vibrations, against 6 from thermal desorption off single faces of TiO2 and MgO: 24% off on average (our mark is 25%), and 5 are too large in size; the changes between them are 40% off (mark 50%), and 6 of 6 go the right way. This met our marks. r²SCAN+rVV10's surface energies with water, against 7 measured on powders: 62% off on average (our mark is 25%), and 0 are too large in size; the changes between them are 92% off (mark 50%), and 13 of 17 go the right way. This missed our marks. A search with twice the effort, from another seed, found a lower form, by over 0.02 J/m², in 3 of 34 films with an ending or moved ions that keep their phase. The largest gain was 0.09 J/m², or 8% of their mean surface energy. The records give the forms so found, but a film with no such start may have missed as much."], "members": [{"member": "n = 2", "r²SCAN+rVV10": -1.582, "r²SCAN": -1.43, "PBEsol": -1.368, "LDA": -1.731, "one-shot HSE06": -1.205}, {"member": "n = 3", "note": "Some of its molecules are on no cation, and its levels depend on how those are turned, so they aren't compared.", "r²SCAN+rVV10": -1.252, "r²SCAN": -1.118, "PBEsol": -1.071, "LDA": -1.398, "one-shot HSE06": -0.938}], "agreement": {"margin": 0.03, "all methods": {"on_each_member's_sign": {"agree": 2, "disagree": 0}, "on_each_pair's_order": {"agree": 1, "disagree": 0}}, "r²SCAN against r²SCAN+rVV10": {"on_each_member's_sign": {"agree": 2, "disagree": 0}, "on_each_pair's_order": {"agree": 1, "disagree": 0}, "mean_difference": 0.143, "mean_absolute_difference_as_percent_of_the_mean_size": 10.1, "mean_absolute_difference_in_changes_between_members_as_percent_of_their_mean_size": 5.5}, "PBEsol against r²SCAN+rVV10": {"on_each_member's_sign": {"agree": 2, "disagree": 0}, "on_each_pair's_order": {"agree": 1, "disagree": 0}, "mean_difference": 0.198, "mean_absolute_difference_as_percent_of_the_mean_size": 13.9, "mean_absolute_difference_in_changes_between_members_as_percent_of_their_mean_size": 10.0}, "LDA against r²SCAN+rVV10": {"on_each_member's_sign": {"agree": 2, "disagree": 0}, "on_each_pair's_order": {"agree": 1, "disagree": 0}, "mean_difference": -0.147, "mean_absolute_difference_as_percent_of_the_mean_size": 10.4, "mean_absolute_difference_in_changes_between_members_as_percent_of_their_mean_size": 0.9}, "one-shot HSE06 against r²SCAN+rVV10": {"on_each_member's_sign": {"agree": 2, "disagree": 0}, "on_each_pair's_order": {"agree": 1, "disagree": 0}, "mean_difference": 0.346, "mean_absolute_difference_as_percent_of_the_mean_size": 24.4, "mean_absolute_difference_in_changes_between_members_as_percent_of_their_mean_size": 19.1}}}, {"quantity": "the mean surface stress, in N/m", "methods_and_checks": ["Single points, in VASP unless another code is named, on r²SCAN+rVV10 structures that the learned potential PET-MAD searched, at 0 K with static nuclei. One-shot HSE06 is HSE06's energy and levels on r²SCAN+rVV10's orbitals, without self-consistency. It hasn't been checked against measurements. A search with twice the effort, from another seed, found a lower form, by over 0.02 J/m², in 3 of 34 films with an ending or moved ions that keep their phase. The largest gain was 0.09 J/m², or 8% of their mean surface energy. The records give the forms so found, but a film with no such start may have missed as much."], "members": [{"member": "n = 2", "r²SCAN+rVV10": -0.13}, {"member": "n = 3", "note": "Some of its molecules are on no cation, and its levels depend on how those are turned, so they aren't compared.", "r²SCAN+rVV10": -0.19}]}]}